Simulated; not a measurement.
{"subject": "Diffusion of O as an interstitial along the coincidence interface of Pnma NiSi(010) with Ta-terminated WC-type TaN(0001)", "series": ["Interstitials diffusing along the coincidence interface of Pnma NiSi(010) with Ta-terminated WC-type TaN(0001), in which the moving element changes", "Diffusion of O as an interstitial along interfaces of NiSi (MnP type), in which the liner or cap changes"], "method": "Plane-wave PAW r²SCAN, at a cutoff of 540 eV, with no spin–orbit coupling, zero-point energy, tunnelling or entropy. The periodic cell has 277 sites and one defect, 7.6 Å from its images. Its size is fixed, as are the atoms at its second interface, 12.4 Å away through the NiSi and 10.9 Å on the other side. The perfect crystal's cell has 96 sites, and meshes that are about as dense. A learned potential proposed the defect's forms and the hops between them, some of several atoms at once, from 4.5 Å into the NiSi, where heights are negative, to 1.0 Å beyond the interface. The guest wasn't tried on the sites of the TaN or inside that, where it may lie lower. An optimiser of ours then relaxed on r²SCAN's forces the forms that might be lowest, and the forms and saddles of the lowest routes, aiming at 0.03 eV/Å, on 3 k-points and with a Gaussian smearing of 0.25 eV. Those runs had no spin. Hops in which atoms pass from site to site in a ring round the cell, or that take an antisite about half its width from the rest of the defect, were left out. Each relaxed hop was traced from end to end, in steps that move no atom by more than about 1 Å, so a short one may have no points but its ends and its top. No frequencies were calculated. Each energy is a single point on 19 k-points, with a search for lower electronic states, extrapolated from a smearing of 0.15 eV. There the program solves a few k-points and interpolates to the rest, and the search's trials take a coarser mesh. The other methods are such single points on r²SCAN's deciding structures, on 19 k-points, scaled to their own volume of NiSi: PBEsol (510 eV, lengths × 0.9978) and RPBE (510 eV, lengths × 1.0162). Lengths, charges and moments are r²SCAN's. A route is a chain of hops that carries O on without end, at least partly along the named direction, and its migration barrier is its highest point over that defect's lowest form. Each migration barrier counts from the lowest state in its own cell, so where the interface binds the mover it can have a higher one than the crystal and still carry more.", "known_errors": "In random cases without a gap, a second search, twice as hard and on another potential, changed the easiest direction's value by 0.03 eV on average (2% of the mean value), and by over 0.1 eV in 4 of 32, and the other direction's by 0.02 eV on average (1% of the mean value), and by over 0.1 eV in 3 of 32. In tests, mostly of metals' grain boundaries, a new search in a cell of about twice the area changed the easiest direction's value by 0.15 eV on average (8% of the mean value), and by over 0.1 eV in 7 of 12, and the other direction's by 0.13 eV on average (6% of the mean value), and by over 0.1 eV in 3 of 11. One ordered boundary or interface at 0 K isn't a real one, which is more disordered and has many routes.", "lab_check": "This sort missed its lab check, of activation energies along wires' interfaces. Differences between liners or caps were off by 0.39 eV, or 128% of their measured size. Real liners and caps are often amorphous, and ours are crystals.", "clean_interface": {"method": "r²SCAN", "surface_cells_of_wire_and_partner": [5, 19], "angle_between_their_shortest_lattice_vectors_deg": 7.4, "wire_strain_percent": 0, "partner_principal_strains_percent": [3.5, -3.0], "wire_thickness_A": 12.4, "partner_thickness_A": 10.9, "wire_atoms_in_a_full_layer": 20, "wire_atoms_added_at_the_interface": 4, "wires_outer_layers": [{"atoms": 24, "spacing_from_the_partners_first_layer_A": 2.2}], "pairs_across_the_interface": {"Ni-N": {"shortest_A": 3.49}, "Ni-Ta": {"shortest_A": 2.49, "within_3.53_A": {"pairs_per_nm2": 27.4, "mean_A": 2.88}}, "Si-N": {"shortest_A": 3.63}, "Si-Ta": {"shortest_A": 2.53, "within_3.37_A": {"pairs_per_nm2": 25.3, "mean_A": 2.79}}}, "work_of_separation_J_m2": 4.55, "parted_face": "The faces keep the interface's own arrangement or number of atoms, so they aren't both perfect.", "work_of_adhesion_against_a_perfect_face_J_m2": 4.51, "work_of_parting_one_layer_within_the_wire_J_m2": 3.08, "found_by": "learned potentials' searches over translations and the number of the wire's formula units, with the lowest forms relaxed in r²SCAN. The orientation and termination were chosen, and the interface was kept sharp.", "antisites": "The clean interface already has Si near a site of the crystal's Ni (1.1 Å from the plane). Sites here are named by their atoms in the clean cell. So a guest or vacancy in such an atom's place is really on the other sublattice, and its binding includes that antisite's removal, while the other element in its place restores the crystal's order."}, "doubts": ["Some of these results are doubtful; see the notes after them."], "in_the_perfect_crystal": [{"defect": "O as an interstitial", "searched": {"PET-MAD": {"starts": 41, "forms": 6, "paths": 55}, "r²SCAN": {"forms": 3, "paths": 2}}, "forms": [{"form": "A", "O": {"neighbours_A": {"Si": [1.73, 1.8, 1.8]}, "next_atom_beyond_those_A": 2.67, "Voronoi_volume_A3": 10.6, "Bader_charge_e": -1.77}, "atoms_between_sites": ["Ni", "O"], "host_atoms_well_off_their_sites": 1, "over_the_lowest_form_eV": {"r²SCAN": 0.0}}, {"form": "B", "O": {"neighbours_A": {"Si": [1.64, 2.3], "Ni": [1.93, 2.01, 2.01]}, "next_atom_beyond_those_A": 2.89, "Voronoi_volume_A3": 9.5, "Bader_charge_e": -1.47}, "over_the_lowest_form_eV": {"r²SCAN": 0.08}}, {"form": "C", "O": {"neighbours_A": {"Si": [1.65, 1.7], "Ni": [1.85]}, "next_atom_beyond_those_A": 2.58, "Voronoi_volume_A3": 9.8, "Bader_charge_e": -1.65}, "over_the_lowest_form_eV": {"r²SCAN": 0.2}}], "main_hops": [{"hop": 1, "between_forms": ["C", "C"], "atoms_that_move_A": [["O", 1.31]], "O_at_the_top": {"neighbours_A": {"Si": [1.72, 1.73, 2.06], "Ni": [1.92]}, "next_atom_beyond_those_A": 2.68, "Voronoi_volume_A3": 9.4, "Bader_charge_e": -1.7}, "top_over_its_two_ends_eV": {"r²SCAN": [0.13, 0.13]}, "top_over_the_lowest_form_eV": {"r²SCAN": 0.33}}, {"hop": 2, "between_forms": ["C", "C"], "atoms_that_move_A": [["O", 0.9]], "O_at_the_top": {"neighbours_A": {"Si": [1.65, 1.65], "Ni": [2.1, 2.11]}, "next_atom_beyond_those_A": 2.78, "Voronoi_volume_A3": 9.6, "Bader_charge_e": -1.68}, "top_over_its_two_ends_eV": {"r²SCAN": [0.36, 0.36]}, "top_over_the_lowest_form_eV": {"r²SCAN": 0.56}}], "lowest_route_in_any_direction": {"hops_in_a_repeat": 4, "repeat_A": 3.35, "highest_hop": 2, "migration_barrier_eV": {"r²SCAN": 0.56, "PBEsol": 0.55, "RPBE": 0.5}}}], "at_the_interface": [{"defect": "O as an interstitial", "searched": {"PET-MAD": {"starts": 224, "forms": 98, "paths": 652}, "r²SCAN": {"forms": 11, "paths": 9, "further_tops_looked_at": 14}}, "forms": [{"form": "A", "O": {"height_A": -0.06, "neighbours_A": {"Si": [1.7], "Ta": [2.04, 2.1, 2.11]}, "next_atom_beyond_those_A": 2.62, "Voronoi_volume_A3": 10.8, "Bader_charge_e": -1.53}, "over_the_lowest_form_eV": {"r²SCAN": 0.0}}, {"form": "B", "O": {"height_A": -0.04, "neighbours_A": {"Si": [1.72], "Ta": [2.06, 2.08, 2.09]}, "next_atom_beyond_those_A": 2.53, "Voronoi_volume_A3": 10.5, "Bader_charge_e": -1.51}, "over_the_lowest_form_eV": {"r²SCAN": 0.55}}, {"form": "C", "O": {"height_A": 0.02, "neighbours_A": {"Ni": [1.91], "Ta": [2.01, 2.03, 2.11], "Si": [2.29]}, "next_atom_beyond_those_A": 2.51, "Voronoi_volume_A3": 9.8, "Bader_charge_e": -1.29}, "over_the_lowest_form_eV": {"r²SCAN": 1.17}}, {"form": "D", "O": {"height_A": 0.45, "neighbours_A": {"Ta": [1.96, 1.97, 2.01], "Ni": [1.97]}, "next_atom_beyond_those_A": 2.65, "Voronoi_volume_A3": 10.4, "Bader_charge_e": -1.32}, "over_the_lowest_form_eV": {"r²SCAN": 1.54}}, {"form": "E", "O": {"height_A": 0.35, "neighbours_A": {"Ni": [1.95], "Ta": [1.97, 1.99, 2.0]}, "next_atom_beyond_those_A": 2.59, "Voronoi_volume_A3": 10.1, "Bader_charge_e": -1.31}, "over_the_lowest_form_eV": {"r²SCAN": 1.56}}, {"form": "F", "O": {"height_A": -0.46, "neighbours_A": {"Si": [1.71], "Ni": [1.93], "Ta": [2.11, 2.15]}, "next_atom_beyond_those_A": 2.48, "Voronoi_volume_A3": 10.0, "Bader_charge_e": -1.47}, "atoms_between_sites": ["O", "Si"], "over_the_lowest_form_eV": {"r²SCAN": 2.37}}], "main_hops": [{"hop": 1, "between_forms": ["C", "E"], "atoms_that_move_A": [["O", 1.55]], "O_at_the_top": {"height_A": 0.13, "neighbours_A": {"Ni": [1.94], "Ta": [1.94, 1.96]}, "next_atom_beyond_those_A": 2.62, "Voronoi_volume_A3": 10.9, "Bader_charge_e": -1.25}, "top_over_its_two_ends_eV": {"r²SCAN": [1.08, 0.68]}, "top_over_the_lowest_form_eV": {"r²SCAN": 2.24}}, {"hop": 2, "between_forms": ["E", "B"], "atoms_that_move_A": [["O", 1.64]], "O_at_the_top": {"height_A": 0.12, "neighbours_A": {"Ta": [1.95, 1.96], "Ni": [1.97]}, "next_atom_beyond_those_A": 2.48, "Voronoi_volume_A3": 11.1, "Bader_charge_e": -1.26}, "top_over_its_two_ends_eV": {"r²SCAN": [0.84, 1.85]}, "top_over_the_lowest_form_eV": {"r²SCAN": 2.4}}, {"hop": 3, "between_forms": ["B", "F"], "atoms_that_move_A": [["Si", 1.1], ["O", 1.09]], "O_at_the_top": {"height_A": -0.33, "neighbours_A": {"Si": [1.69]}, "next_atom_beyond_those_A": 2.06, "Voronoi_volume_A3": 10.2, "Bader_charge_e": -1.49}, "top_over_its_two_ends_eV": {"r²SCAN": [1.87, 0.06]}, "top_over_the_lowest_form_eV": {"r²SCAN": 2.42}}, {"hop": 4, "between_forms": ["D", "F"], "atoms_that_move_A": [["O", 1.33]], "O_at_the_top": {"height_A": -0.31, "neighbours_A": {"Si": [1.81], "Ni": [1.9], "Ta": [2.11, 2.13]}, "next_atom_beyond_those_A": 2.49, "Voronoi_volume_A3": 9.8, "Bader_charge_e": -1.49}, "top_over_its_two_ends_eV": {"r²SCAN": [1.06, 0.23]}, "top_over_the_lowest_form_eV": {"r²SCAN": 2.6}}], "lowest_route_along_[100]": {"hops_in_a_repeat": 8, "repeat_A": {"[100]": 5.11, "[00-1]": 5.57}, "highest_hop": 4, "migration_barrier_eV": {"r²SCAN": 2.6, "PBEsol": 2.42, "RPBE": 2.34}}, "lowest_route_along_[00-1]": {"hops_in_a_repeat": 8, "repeat_A": {"[100]": 5.11, "[00-1]": 5.57}, "highest_hop": 4, "migration_barrier_eV": {"r²SCAN": 2.6, "PBEsol": 2.42, "RPBE": 2.34}}}], "result": {"in the perfect crystal": {"migration_barrier_eV": {"r²SCAN": 0.56, "PBEsol": 0.55, "RPBE": 0.5}}, "along [100]": {"migration_barrier_eV": {"r²SCAN": 2.6, "PBEsol": 2.42, "RPBE": 2.34}}, "along [00-1]": {"migration_barrier_eV": {"r²SCAN": 2.6, "PBEsol": 2.42, "RPBE": 2.34}}, "segregation_energy_eV_negative_if_bound": {"r²SCAN": -3.15, "PBEsol": -3.05, "RPBE": -2.9}, "easiest_top_over_the_lowest_state_in_the_perfect_crystal_eV": {"r²SCAN": -0.55, "PBEsol": -0.64, "RPBE": -0.56}, "easiest_direction_less_the_perfect_crystal_eV": {"r²SCAN": 2.03, "PBEsol": 1.87, "RPBE": 1.84}, "agreement": "The methods agree on the sign. In r²SCAN, PBEsol and RPBE the migration barrier is higher along the interface. They span 0.19 eV, or 9% of the largest.", "with_the_segregation_energy_counted": {"about": "That difference plus the segregation energy is the change in the activation energy of the flux that this defect carries, while it's dilute and in equilibrium with the perfect crystal. A strongly bound one soon fills its sites, and then gains less. Another defect may carry more.", "easiest_direction_less_the_perfect_crystal_eV": {"r²SCAN": -1.12, "PBEsol": -1.19, "RPBE": -1.06}, "agreement": "The methods agree on the sign. In r²SCAN, PBEsol and RPBE that flux has a lower activation energy along the interface. They span 0.13 eV, or 11% of the largest."}, "log10_rates": {"about": "The common logarithm of (kT/h) exp(−E/kT), per second, with that migration barrier as E. The prefactor is assumed, and entropies and correlation are left out, so it may be off by a few powers of ten. It's for a defect that is already there.", "at_100_C": {"easiest direction": {"r²SCAN": -22.2, "PBEsol": -19.8, "RPBE": -18.7, "spread": 3.5}, "perfect crystal": {"r²SCAN": 5.3, "PBEsol": 5.5, "RPBE": 6.1, "spread": 0.8}}, "at_400_C": {"easiest direction": {"r²SCAN": -6.3, "PBEsol": -5.0, "RPBE": -4.4, "spread": 1.9}, "perfect crystal": {"r²SCAN": 9.0, "PBEsol": 9.0, "RPBE": 9.4, "spread": 0.4}}}}, "structures": {"of": "O as an interstitial, at the interface, relaxed in r²SCAN", "cell_A": [[5.1101, 5.5699, 0.0], [-15.3303, 11.1397, 0.0], [-0.7997, 1.3897, 23.2833]], "interface_at_z_A": 11.64, "symbols": "Ni Ni Si Si Ni Ni Si Si Ni Ni Si Si Ni Ni Si Si Ni Ni Si Si N N N N N N N N N N N N N N N N N N N Ta Ta Ta Ta Ta Ta Ta Ta Ta Ta Ta Ta Ta Ta Ta Ta Ta Ta Ta Ni Ni Si Si Ni Ni Si Si Ni Ni Si Si Ni Ni Si Si Ni Ni Si Si Ni Ni Si Si Ni Ni Si Si Ni Ni Si Si Ni Ni Si Si Ni Ni Si Si Ni Ni Si Si Ni Ni Si Si Ni Ni Si Si Ni Ni Si Si Ni Ni Si Si Ni Ni Si Si Ni Ni Si Si Ni Ni Si Si Ni Ni Si Si Ni Ni Si Si Ni Ni Si Si Ni Ni Si Si Ni Ni Si Si Ni Ni Si Si Ni Ni Si Si Ni Ni Si Si Ni Ni Si Si Ni Ni Si Si Ni Ni Si Si Ni Ni Si Si Ta Ta Ta Ta Ta Ta Ta Ta Ta Ta Ta Ta Ta Ta Ta Ta Ta Ta Ta N N N N N N N N N N N N N N N N N N N Ta Ta Ta Ta Ta Ta Ta Ta Ta Ta Ta Ta Ta Ta Ta Ta Ta Ta Ta N N N N N N N N N N N N N N N N N N N Ta Ta Ta Ta Ta Ta Ta Ta Ta Ta Ta Ta Ta Ta Ta Ta Ta Ta Ta Si Ni Si Ni O", "lowest_form_A": [[-10.76, 12.07, 0.3], [-8.19, 11.13, 0.3], [-11.71, 9.91, 0.24], [-9.8, 7.37, 0.29], [-5.95, 6.6, 0.43], [-3.44, 6.08, 0.47], [-1.8, 9.19, 0.35], [0.85, 8.46, 0.47], [-5.71, 10.78, 0.13], [-3.2, 11.14, 0.43], [-7.12, 8.72, 0.26], [-4.22, 8.34, 0.37], [-1.06, 0.91, 0.33], [-13.41, 11.47, 0.21], [3.2, 4.31, 0.19], [-9.02, 13.52, 0.21], [-0.88, 6.77, 0.41], [1.54, 6.15, 0.25], [-1.73, 4.55, 0.31], [0.64, 2.35, 0.28], [-5.7, 7.11, 19.98], [-7.59, 9.48, 19.95], [-9.49, 11.82, 19.91], [-14.31, 13.85, 19.92], [-0.84, 5.05, 19.95], [-2.75, 7.38, 20.0], [-4.63, 9.77, 19.97], [-6.5, 12.12, 19.93], [-8.41, 14.46, 19.9], [-11.36, 14.15, 19.9], [2.14, 5.36, 19.9], [0.24, 7.67, 19.92], [-1.7, 10.04, 20.0], [-3.56, 12.41, 19.98], [-10.55, 9.18, 19.96], [-12.42, 11.51, 19.92], [-10.29, 16.8, 19.92], [-1.9, 2.44, 19.92], [-3.8, 4.75, 19.96], [-7.13, 6.18, 21.47], [-8.93, 8.51, 21.47], [-10.82, 10.84, 21.45], [-0.34, 1.74, 21.38], [-2.15, 4.12, 21.47], [-4.14, 6.35, 21.45], [-5.99, 8.78, 21.41], [-7.9, 11.2, 21.33], [-9.77, 13.47, 21.33], [-12.71, 13.13, 21.35], [0.82, 4.39, 21.36], [-1.12, 6.74, 21.42], [-3.07, 9.08, 21.47], [-4.95, 11.44, 21.41], [-6.84, 13.78, 21.36], [-8.74, 16.13, 21.38], [-11.6, 15.77, 21.41], [1.86, 7.04, 21.32], [-0.09, 9.3, 21.38], [-8.22, 14.82, 1.86], [-10.76, 8.62, 1.97], [-12.5, 12.71, 1.83], [-9.84, 10.74, 1.91], [-3.19, 9.3, 2.26], [-0.66, 8.7, 2.22], [-7.46, 6.95, 2.12], [-4.98, 5.38, 2.1], [-8.22, 9.2, 2.2], [-5.75, 8.6, 2.13], [-7.12, 12.45, 1.81], [-4.84, 10.78, 2.18], [1.77, 3.71, 1.89], [-10.8, 14.22, 1.74], [2.62, 7.21, 1.95], [-9.96, 16.37, 1.75], [-3.26, 3.89, 2.15], [-0.78, 3.14, 1.94], [-2.36, 7.15, 2.16], [0.14, 5.34, 1.93], [-10.9, 12.09, 3.48], [-8.34, 11.4, 3.62], [-11.78, 9.89, 3.56], [-9.28, 7.97, 3.73], [-5.87, 6.53, 3.88], [-3.32, 5.88, 3.81], [-1.6, 9.92, 3.87], [0.94, 8.07, 3.77], [-5.84, 12.05, 3.76], [-3.31, 11.38, 3.86], [-6.68, 9.84, 3.8], [-4.21, 8.05, 3.86], [-0.77, 0.93, 3.45], [-13.49, 11.39, 3.5], [3.49, 4.31, 3.44], [-9.21, 13.58, 3.49], [-0.74, 6.56, 3.74], [1.79, 5.86, 3.6], [-1.6, 4.41, 3.7], [0.92, 2.42, 3.53], [-8.31, 14.86, 5.2], [-10.89, 8.61, 5.32], [-12.53, 12.67, 5.14], [-10.0, 10.8, 5.21], [-3.22, 9.29, 5.53], [-0.64, 8.64, 5.49], [-7.47, 7.1, 5.52], [-4.9, 5.25, 5.5], [-8.34, 9.27, 5.37], [-5.78, 8.61, 5.56], [-7.46, 12.68, 5.3], [-4.93, 10.78, 5.48], [1.92, 3.72, 5.18], [-10.86, 14.19, 5.12], [2.8, 7.12, 5.23], [-10.0, 16.37, 5.12], [-3.19, 3.75, 5.4], [-0.62, 3.07, 5.24], [-2.32, 7.14, 5.45], [0.26, 5.26, 5.32], [-10.97, 12.08, 6.86], [-8.48, 11.4, 6.93], [-11.8, 9.88, 6.94], [-9.37, 8.0, 7.04], [-5.86, 6.5, 7.19], [-3.26, 5.83, 7.09], [-1.62, 9.86, 7.22], [1.04, 8.03, 7.1], [-5.94, 12.08, 7.08], [-3.33, 11.36, 7.15], [-6.84, 9.87, 7.16], [-4.16, 8.02, 7.24], [-0.7, 0.95, 6.8], [-13.49, 11.41, 6.81], [-11.81, 15.4, 6.84], [-9.3, 13.61, 6.84], [-0.64, 6.53, 7.05], [1.9, 5.83, 6.92], [-1.52, 4.38, 6.94], [0.96, 2.48, 6.88], [-8.32, 14.9, 8.48], [-11.02, 8.62, 8.77], [-12.51, 12.61, 8.53], [-10.03, 10.88, 8.6], [-3.22, 9.28, 8.9], [-0.52, 8.57, 8.8], [-7.52, 7.08, 8.83], [-4.84, 5.21, 8.8], [-8.47, 9.18, 8.69], [-5.84, 8.62, 8.81], [-7.65, 12.71, 8.62], [-4.96, 10.87, 8.75], [2.0, 3.68, 8.55], [-10.82, 14.14, 8.52], [2.98, 7.01, 8.59], [-10.05, 16.34, 8.37], [-3.05, 3.74, 8.69], [-0.57, 3.21, 8.57], [-2.22, 7.01, 8.73], [0.48, 5.33, 8.74], [-11.14, 12.12, 10.37], [-6.49, 11.96, 10.51], [-12.03, 9.89, 10.51], [-9.76, 7.66, 10.5], [-5.87, 6.52, 10.44], [-3.28, 5.65, 10.42], [-1.46, 9.98, 10.62], [1.11, 8.73, 10.66], [-5.05, 9.98, 10.76], [-3.21, 11.49, 10.58], [-7.32, 9.69, 10.61], [-4.24, 7.95, 10.6], [-1.8, 2.4, 10.61], [-13.67, 11.34, 10.04], [-11.93, 14.55, 10.46], [-8.82, 12.16, 10.64], [0.11, 6.61, 10.56], [2.3, 5.56, 10.43], [-1.25, 4.69, 10.44], [0.84, 2.3, 9.96], [-7.02, 6.12, 12.79], [-8.81, 8.51, 12.77], [-10.8, 10.9, 12.77], [-0.37, 1.77, 12.8], [-2.29, 4.09, 12.75], [-4.1, 6.44, 12.78], [-5.96, 8.75, 12.77], [-7.83, 11.16, 12.78], [-9.74, 13.48, 12.71], [-12.7, 13.19, 12.68], [0.73, 4.46, 12.73], [-1.18, 6.66, 12.78], [-3.06, 9.16, 12.76], [-4.9, 11.48, 12.77], [-6.7, 13.8, 12.66], [-13.79, 10.52, 12.67], [-11.65, 15.84, 12.75], [1.79, 7.02, 12.7], [-0.12, 9.35, 12.78], [-5.68, 7.11, 14.25], [-7.53, 9.48, 14.24], [-9.43, 11.82, 14.21], [1.01, 2.74, 14.2], [-0.88, 5.05, 14.22], [-2.76, 7.42, 14.22], [-4.64, 9.78, 14.22], [-6.47, 12.13, 14.2], [-8.36, 14.47, 14.15], [-11.36, 14.15, 14.16], [2.08, 5.37, 14.18], [0.19, 7.68, 14.2], [-1.69, 10.06, 14.25], [-8.63, 6.84, 14.24], [-10.5, 9.19, 14.18], [-12.42, 11.52, 14.16], [-10.28, 16.8, 14.19], [-1.95, 2.42, 14.2], [-3.85, 4.77, 14.24], [-7.05, 6.15, 15.67], [-8.92, 8.5, 15.64], [-10.81, 10.84, 15.62], [-0.33, 1.74, 15.63], [-2.22, 4.08, 15.64], [-4.1, 6.43, 15.66], [-5.97, 8.79, 15.66], [-7.84, 11.14, 15.64], [-9.73, 13.48, 15.6], [-12.7, 13.18, 15.6], [0.74, 4.38, 15.62], [-1.15, 6.72, 15.65], [-3.02, 9.07, 15.66], [-4.89, 11.43, 15.65], [-6.77, 13.78, 15.6], [-8.66, 16.12, 15.59], [-11.63, 15.82, 15.61], [1.81, 7.02, 15.62], [-0.07, 9.36, 15.65], [-5.7, 7.12, 17.11], [-7.58, 9.47, 17.09], [-9.46, 11.82, 17.06], [-14.3, 13.86, 17.05], [-0.87, 5.06, 17.08], [-2.75, 7.41, 17.11], [-4.62, 9.76, 17.1], [-6.5, 12.12, 17.07], [-8.39, 14.46, 17.04], [-11.35, 14.16, 17.04], [2.1, 5.36, 17.05], [0.21, 7.7, 17.08], [-1.68, 10.05, 17.11], [-3.54, 12.41, 17.1], [-10.54, 9.18, 17.07], [-12.42, 11.52, 17.05], [-10.27, 16.79, 17.05], [-1.94, 2.43, 17.07], [-3.82, 4.77, 17.1], [-7.06, 6.14, 18.56], [-8.93, 8.5, 18.54], [-10.82, 10.84, 18.51], [-0.33, 1.75, 18.5], [-2.21, 4.09, 18.53], [-4.1, 6.43, 18.56], [-5.98, 8.78, 18.54], [-7.86, 11.13, 18.5], [-9.75, 13.48, 18.48], [-12.7, 13.18, 18.49], [0.75, 4.38, 18.5], [-1.14, 6.72, 18.53], [-3.02, 9.07, 18.56], [-4.9, 11.43, 18.54], [-6.78, 13.78, 18.5], [-8.67, 16.11, 18.49], [-11.62, 15.82, 18.49], [1.83, 7.02, 18.49], [-0.06, 9.36, 18.53], [4.52, 5.93, 10.6], [-9.71, 9.94, 10.69], [-9.46, 14.68, 10.44], [-2.03, 7.84, 10.77], [0.99, 2.8, 11.58]], "top_of_the_easiest_route_A": [[-10.76, 12.07, 0.3], [-8.19, 11.13, 0.3], [-11.71, 9.91, 0.24], [-9.8, 7.37, 0.29], [-5.95, 6.6, 0.43], [-3.44, 6.08, 0.47], [-1.8, 9.19, 0.35], [0.85, 8.46, 0.47], [-5.71, 10.78, 0.13], [-3.2, 11.14, 0.43], [-7.12, 8.72, 0.26], [-4.22, 8.34, 0.37], [-1.06, 0.91, 0.33], [-13.41, 11.47, 0.21], [3.2, 4.31, 0.19], [-9.02, 13.52, 0.21], [-0.88, 6.77, 0.41], [1.54, 6.15, 0.25], [-1.73, 4.55, 0.31], [0.64, 2.35, 0.28], [-5.7, 7.11, 19.98], [-7.59, 9.48, 19.95], [-9.49, 11.82, 19.91], [-14.31, 13.85, 19.92], [-0.84, 5.05, 19.95], [-2.75, 7.38, 20.0], [-4.63, 9.77, 19.97], [-6.5, 12.12, 19.93], [-8.41, 14.46, 19.9], [-11.36, 14.15, 19.9], [2.14, 5.36, 19.9], [0.24, 7.67, 19.92], [-1.7, 10.04, 20.0], [-3.56, 12.41, 19.98], [-10.55, 9.18, 19.96], [-12.42, 11.51, 19.92], [-10.29, 16.8, 19.92], [-1.9, 2.44, 19.92], [-3.8, 4.75, 19.96], [-7.13, 6.18, 21.47], [-8.93, 8.51, 21.47], [-10.82, 10.84, 21.45], [-0.34, 1.74, 21.38], [-2.15, 4.12, 21.47], [-4.14, 6.35, 21.45], [-5.99, 8.78, 21.41], [-7.9, 11.2, 21.33], [-9.77, 13.47, 21.33], [-12.71, 13.13, 21.35], [0.82, 4.39, 21.36], [-1.12, 6.74, 21.42], [-3.07, 9.08, 21.47], [-4.95, 11.44, 21.41], [-6.84, 13.78, 21.36], [-8.74, 16.13, 21.38], [-11.6, 15.77, 21.41], [1.86, 7.04, 21.32], [-0.09, 9.3, 21.38], [-8.23, 14.84, 1.86], [-10.78, 8.63, 1.97], [-12.52, 12.72, 1.82], [-9.86, 10.76, 1.92], [-3.2, 9.32, 2.25], [-0.66, 8.71, 2.22], [-7.47, 6.98, 2.12], [-4.99, 5.39, 2.1], [-8.24, 9.22, 2.18], [-5.77, 8.62, 2.12], [-7.17, 12.48, 1.81], [-4.86, 10.81, 2.18], [1.77, 3.72, 1.89], [-10.81, 14.23, 1.75], [2.62, 7.22, 1.95], [-9.96, 16.38, 1.75], [-3.26, 3.9, 2.14], [-0.78, 3.15, 1.95], [-2.36, 7.17, 2.15], [0.13, 5.35, 1.94], [-10.93, 12.12, 3.49], [-8.38, 11.44, 3.63], [-11.81, 9.92, 3.56], [-9.31, 8.01, 3.72], [-5.89, 6.56, 3.88], [-3.33, 5.9, 3.79], [-1.62, 9.96, 3.85], [0.94, 8.09, 3.78], [-5.88, 12.1, 3.75], [-3.34, 11.41, 3.84], [-6.72, 9.89, 3.78], [-4.23, 8.07, 3.84], [-0.77, 0.95, 3.45], [-13.51, 11.42, 3.51], [3.47, 4.33, 3.45], [-9.24, 13.63, 3.5], [-0.75, 6.58, 3.76], [1.78, 5.88, 3.61], [-1.61, 4.42, 3.7], [0.91, 2.46, 3.55], [-8.34, 14.91, 5.22], [-10.93, 8.67, 5.32], [-12.55, 12.7, 5.16], [-10.05, 10.86, 5.23], [-3.26, 9.34, 5.48], [-0.66, 8.68, 5.46], [-7.53, 7.16, 5.47], [-4.9, 5.28, 5.48], [-8.38, 9.33, 5.36], [-5.83, 8.67, 5.52], [-7.5, 12.73, 5.3], [-4.98, 10.83, 5.46], [1.92, 3.74, 5.22], [-10.89, 14.23, 5.16], [2.81, 7.15, 5.23], [-10.03, 16.42, 5.15], [-3.19, 3.78, 5.41], [-0.63, 3.1, 5.26], [-2.36, 7.18, 5.44], [0.25, 5.27, 5.32], [-11.01, 12.14, 6.89], [-8.52, 11.46, 6.94], [-11.85, 9.93, 6.96], [-9.41, 8.05, 7.03], [-5.93, 6.57, 7.09], [-3.28, 5.89, 7.09], [-1.69, 9.9, 7.16], [1.03, 8.05, 7.06], [-5.98, 12.13, 7.07], [-3.39, 11.42, 7.11], [-6.88, 9.93, 7.14], [-4.23, 8.1, 7.19], [-0.72, 0.99, 6.84], [-13.53, 11.46, 6.84], [-11.82, 15.45, 6.89], [-9.34, 13.68, 6.88], [-0.66, 6.58, 6.99], [1.89, 5.87, 6.92], [-1.52, 4.41, 7.0], [0.92, 2.53, 6.94], [-8.36, 14.97, 8.54], [-11.06, 8.67, 8.78], [-12.58, 12.68, 8.56], [-10.07, 10.92, 8.61], [-3.28, 9.38, 8.85], [-0.52, 8.62, 8.73], [-7.57, 7.13, 8.79], [-4.99, 5.24, 8.65], [-8.5, 9.23, 8.67], [-5.9, 8.68, 8.78], [-7.68, 12.76, 8.63], [-5.01, 10.93, 8.74], [1.95, 3.74, 8.58], [-10.86, 14.22, 8.6], [2.94, 7.1, 8.6], [-10.04, 16.46, 8.46], [-3.1, 3.77, 8.63], [-0.54, 3.27, 8.68], [-2.27, 7.22, 8.59], [0.44, 5.46, 8.71], [-11.12, 12.16, 10.36], [-6.51, 11.98, 10.51], [-12.07, 9.96, 10.52], [-9.8, 7.69, 10.5], [-5.94, 6.64, 10.4], [-3.48, 5.92, 9.99], [-1.43, 10.09, 10.63], [1.12, 8.82, 10.63], [-5.07, 10.0, 10.75], [-3.24, 11.54, 10.56], [-7.33, 9.69, 10.6], [-4.23, 8.01, 10.56], [-1.82, 2.48, 10.65], [-13.67, 11.49, 10.18], [-12.09, 14.58, 10.5], [-8.83, 12.18, 10.64], [0.21, 6.75, 10.61], [2.29, 5.6, 10.42], [-0.83, 4.57, 10.63], [0.87, 2.59, 10.48], [-7.0, 6.1, 12.78], [-8.8, 8.5, 12.76], [-10.78, 10.9, 12.77], [-0.32, 1.74, 12.8], [-2.26, 4.03, 12.82], [-4.08, 6.38, 12.71], [-5.95, 8.74, 12.76], [-7.82, 11.15, 12.78], [-9.73, 13.47, 12.74], [-12.71, 13.15, 12.64], [0.76, 4.38, 12.68], [-1.16, 6.66, 12.8], [-3.05, 9.12, 12.74], [-4.89, 11.47, 12.77], [-6.69, 13.8, 12.66], [-13.76, 10.51, 12.7], [-11.62, 15.82, 12.74], [1.83, 6.98, 12.73], [-0.11, 9.27, 12.79], [-5.65, 7.09, 14.22], [-7.52, 9.46, 14.23], [-9.42, 11.81, 14.22], [1.04, 2.71, 14.19], [-0.85, 5.03, 14.23], [-2.76, 7.4, 14.21], [-4.62, 9.76, 14.21], [-6.46, 12.12, 14.2], [-8.34, 14.44, 14.17], [-11.35, 14.14, 14.16], [2.12, 5.35, 14.19], [0.22, 7.65, 14.24], [-1.68, 10.04, 14.24], [-8.62, 6.82, 14.23], [-10.49, 9.18, 14.18], [-12.41, 11.5, 14.18], [-10.25, 16.78, 14.19], [-1.92, 2.39, 14.22], [-3.84, 4.74, 14.24], [-7.04, 6.13, 15.66], [-8.91, 8.49, 15.64], [-10.8, 10.83, 15.62], [-0.31, 1.73, 15.63], [-2.21, 4.07, 15.66], [-4.08, 6.42, 15.65], [-5.95, 8.77, 15.65], [-7.83, 11.13, 15.63], [-9.72, 13.47, 15.61], [-12.68, 13.17, 15.59], [0.76, 4.36, 15.61], [-1.14, 6.7, 15.65], [-3.01, 9.06, 15.65], [-4.88, 11.42, 15.64], [-6.75, 13.77, 15.6], [-8.64, 16.1, 15.6], [-11.61, 15.8, 15.61], [1.83, 7.0, 15.63], [-0.06, 9.34, 15.66], [-5.69, 7.11, 17.1], [-7.57, 9.46, 17.08], [-9.46, 11.81, 17.06], [-14.29, 13.85, 17.05], [-0.85, 5.05, 17.08], [-2.75, 7.4, 17.1], [-4.61, 9.75, 17.1], [-6.49, 12.11, 17.07], [-8.38, 14.45, 17.05], [-11.34, 14.14, 17.04], [2.11, 5.34, 17.05], [0.22, 7.69, 17.09], [-1.67, 10.04, 17.11], [-3.54, 12.4, 17.1], [-10.53, 9.17, 17.07], [-12.41, 11.51, 17.05], [-10.26, 16.78, 17.06], [-1.93, 2.42, 17.08], [-3.82, 4.76, 17.1], [-7.05, 6.14, 18.56], [-8.93, 8.49, 18.54], [-10.82, 10.83, 18.52], [-0.32, 1.74, 18.5], [-2.2, 4.08, 18.54], [-4.09, 6.42, 18.55], [-5.97, 8.78, 18.54], [-7.85, 11.13, 18.5], [-9.74, 13.47, 18.48], [-12.7, 13.17, 18.49], [0.76, 4.37, 18.5], [-1.13, 6.71, 18.53], [-3.02, 9.06, 18.56], [-4.89, 11.42, 18.53], [-6.78, 13.77, 18.5], [-8.66, 16.11, 18.5], [-11.62, 15.81, 18.49], [1.84, 7.01, 18.5], [-0.06, 9.35, 18.53], [4.47, 6.04, 10.59], [-9.73, 9.95, 10.7], [-9.51, 14.74, 10.5], [-1.96, 7.98, 10.69], [-2.2, 5.52, 11.33]]}, "notes_on_the_results": {"doubts": ["For O as an interstitial, in the perfect crystal: its lowest form also has Ni of the clean cell over 0.7 Å from any site, as when the guest pushes an atom aside or takes its place. Its routes don't pass that form, so its barriers assume equilibrium between the forms, and leaving it may take more."]}, "run_times": ["search for forms and paths on the learned potential PET-MAD, 2 runs (97 to 278 atoms): 2 to 24,342 s each on 16 vCPUs (AMD EPYC).", "r²SCAN relaxations of forms, paths and saddles in the DFT code, 15 runs (278 atoms): 20 to 182 s each on one H100.", "force constants on the learned potential PET-MAD, from which DFT's optimiser starts, 10 runs (278 atoms): 93 to 319 s each on 8 vCPUs (AMD EPYC, Intel Xeon).", "search for forms and paths on the learned potential PET-MAD, 13 runs (97 to 278 atoms): 2 to 5,997 s each on 8 vCPUs (AMD EPYC, Intel Xeon).", "r²SCAN single point, with a search for lower electronic states, in the DFT code, 11 runs (277 to 278 atoms): 97 to 118 s each on one H100.", "PBEsol stresses of the perfect crystal, for its lattice, in the DFT code (8 atoms): 54 s on 16 vCPUs (AMD EPYC).", "PBEsol single point, with a search for lower electronic states, in the DFT code, 3 runs (277 to 278 atoms): 45 to 49 s each on one H100.", "RPBE stresses of the perfect crystal, for its lattice, in the DFT code (8 atoms): 49 s on 16 vCPUs (AMD EPYC).", "RPBE single point, with a search for lower electronic states, in the DFT code, 3 runs (277 to 278 atoms): 47 to 54 s each on one H100.", "r²SCAN relaxations of forms, paths and saddles in the DFT code, 5 runs (97 atoms): 227 to 414 s each on 8 vCPUs (AMD EPYC, Intel Xeon).", "r²SCAN single point, with a search for lower electronic states, in the DFT code, 6 runs (96 to 97 atoms): 501 to 871 s each on 8 vCPUs (AMD EPYC, AMD EPYC 9755).", "PBEsol single point, with a search for lower electronic states, in the DFT code, 3 runs (96 to 97 atoms): 267 to 320 s each on 8 vCPUs (AMD EPYC, AMD EPYC 9755).", "RPBE single point, with a search for lower electronic states, in the DFT code, 3 runs (96 to 97 atoms): 281 to 502 s each on 8 vCPUs (AMD EPYC, AMD EPYC 9755, Intel Xeon)."]}